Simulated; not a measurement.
{"material": "P-6m2 WN(10-12) on Pm-3m BaMoO₃(100)", "family": "joints between two conductors", "design": {"substrate": "BaMoO3", "film": "WN", "fit": 1}, "method": "One abrupt interface between two stoichiometric slabs in vacuum, at 0 K, with the film strained to the substrate. Indices are on the axes of each space group's standard setting. Each crystal was relaxed beforehand in r²SCAN+rVV10 in VASP. The learned potential PET-MAD ranked its faces and endings, and with D3 chose the arrangement, and but for magnetic metals and some other magnets set the film's thinning and inner displacements and each slab's far face, which DFT holds as they are. r²SCAN+rVV10 in our DFT code (PAW, 480 eV, dipole correction) relaxed up to 6 Å on each side of the interface, and the same atoms of each slab alone, for up to three pairs of endings. The values are those of the pair with the highest work of separation less the cost of its two cuts, which is the potential's less what the bare slabs gain in DFT.", "check_against_measurements": {"summary": "The works were compared with published values for 30 pairs. The 6 pairs of solid elements, whose values rest on estimated surface energies, were 0.27 J/m² off (root mean square), but the 24 of a metal on a carbide, nitride or boride, mostly measured as liquid drops and then raised by 28% (the median by which the solid metals' calculated surface energies exceed their liquids' measured surface tensions), were 1.3 J/m² too high on average, and their differences hardly beat predicting none (1.15 against 1.26 J/m²). The work functions of 41 faces, nearly all of elements, were 0.31 eV off, and 0.11 eV too low on average. Works between other compounds, and the distance, are unchecked. About a fifth of the library was added after this comparison: most of its magnets, ordered alloys and semimetals, every crystal of over 24 atoms, and those with Pr, Nd or a noble gas.", "properties": {"work of separation": {"bar": "missed, with an error in a change of 1.18 J/m², against a bar of 0.45 and 1.44 for predicting no change", "least_change_taken_as_resolved": "1.45 J/m²"}, "contact potential": {"bar": "missed, with an error in a change of 0.41 eV, against a bar of 0.30 and 0.82 for predicting no change", "least_change_taken_as_resolved": "0.45 eV"}}}, "warnings": ["Nothing tests how far the two crystals would react in time, or whether this interface could be grown. Other faces, endings or oxygen contents can give very different values."], "substrate": {"formula": "BaMoO3", "space_group": "Pm-3m", "lattice_lengths_A": [4.03, 4.03, 4.03], "face": "(100)", "cells_in_the_ending": 1, "outer_planes_before_relaxing": "MoO₂, BaO at 2.0 Å", "on_the_relaxed_bare_face": "each element's outermost atom lies at a depth of 0.0 Å for O, 0.1 Å for Mo and 1.9 Å for Ba", "bare_work_function_eV": 3.23}, "film": {"formula": "WN", "space_group": "P-6m2", "lattice_lengths_A": [2.845, 2.845, 2.888], "face": "(10-12)", "cells_in_the_ending": 1, "outer_planes_before_relaxing": "W, N at 0.8 Å, W at 1.2 Å, N at 2.1 Å", "on_the_relaxed_bare_face": "each element's outermost atom lies at a depth of 0.0 Å for W and 0.7 Å for N", "note": "The lattice lengths are the unstrained crystal's, and the bare levels the strained film's.", "bare_work_function_eV": 4.38}, "fit": "2 cells of WN(10-12) on 2 of BaMoO₃(100), with [10-1-1] along [011], in 32.5 Å² and 70 atoms; the film is strained by +0.2% and −0.2% in the plane and +0.2% along its normal", "values": {"work_of_separation_J_per_m2": 3.86, "shortest_distance_across_A": 1.96, "contact_potential_eV": 1.15}, "standard_errors": {}, "definitions": {"work_of_separation_J_per_m2": "The energy to part the interface into two relaxed slabs, with the film still strained.", "shortest_distance_across_A": "The shortest distance between an atom of the substrate and one of the film.", "contact_potential_eV": "The film's work function less the substrate's, on the bare faces that join."}, "search": ["the learned potential PET-MAD, with D3's dispersion, relaxed 32 placings of 2 pairs of endings, and has a work of separation of 3.79 J/m² for this one", "BaMoO₃ ends, before relaxing and in one cell of its face, in MoO₂, BaO at 2.0 Å", "WN ends, before relaxing and in one cell of its face, in W, N at 0.8 Å, W at 1.2 Å, N at 2.1 Å"], "other_endings": [], "bonding": "shortest distance across 1.96 Å (W–O, the film's atom first); contacts within 1.17 times their covalent radii and 0.7 Å of both atoms' shortest: W–O 6.2 per nm² at 1.96 Å, N–Mo 3.1 per nm² at 2.54 Å, W–Mo 9.2 per nm² at 2.62–2.64 Å", "structure": {"cell_A": [[4.03, 4.03, 0.0], [-4.03, 4.03, 0.0], [0.0, 0.0, 38.4]], "symbols": "Ba O Mo O O Ba O Mo O O Ba O Mo O O Ba O Mo O O Ba O Mo O O Ba O Mo O O N W N W N W N W N W N W N W N W N W N W N W N W N W N W N W N W N W N W N W N W", "substrate_atoms": 30, "positions_from_the_learned_potential_A": [[0.0, 8.06, 7.47], [-2.01, 6.04, 7.39], [-2.02, 6.04, 9.4], [0.0, 2.01, 9.39], [-2.01, 4.03, 9.39], [-0.0, 8.06, 11.44], [-2.01, 6.05, 11.44], [2.01, 2.01, 13.43], [-0.0, 2.02, 13.43], [-2.01, 4.03, 13.42], [4.01, 4.02, 15.47], [1.99, 1.99, 15.42], [1.92, 1.93, 17.53], [0.01, 2.01, 17.42], [-2.02, 4.05, 17.42], [0.0, 4.03, 7.47], [2.02, 6.04, 7.39], [2.01, 6.04, 9.4], [0.0, 6.04, 9.39], [2.02, 4.03, 9.39], [-0.0, 4.03, 11.44], [-2.01, 2.02, 11.44], [-2.01, 2.02, 13.44], [0.0, 6.04, 13.43], [2.02, 4.03, 13.43], [0.01, 4.04, 15.48], [-2.0, 2.03, 15.47], [-1.92, 2.12, 17.55], [-0.01, 6.05, 17.35], [2.01, 4.03, 17.35], [1.37, 3.42, 31.01], [-0.43, 3.63, 30.28], [-1.91, 2.15, 29.85], [0.13, 6.2, 29.22], [0.59, 2.63, 28.65], [-1.43, 2.62, 27.88], [1.11, 5.16, 27.54], [-0.9, 5.16, 26.67], [-0.42, 1.62, 26.26], [1.59, 5.64, 25.43], [0.07, 4.12, 25.02], [-1.93, 4.13, 24.19], [2.6, 4.63, 23.78], [0.57, 4.62, 22.97], [-0.94, 3.1, 22.56], [-2.93, 3.13, 21.67], [1.61, 3.63, 21.38], [-0.38, 3.67, 20.48], [-1.84, 2.2, 20.02], [0.04, 6.08, 19.3], [-0.64, 5.43, 31.01], [1.58, 1.61, 30.28], [0.11, 0.13, 29.85], [2.14, 4.18, 29.22], [-1.42, 4.64, 28.65], [0.58, 0.61, 27.88], [3.13, 3.15, 27.54], [1.11, 3.15, 26.67], [-2.43, 3.63, 26.26], [3.6, 3.62, 25.43], [2.09, 2.11, 25.02], [0.08, 2.12, 24.19], [0.58, 6.65, 23.78], [2.58, 2.6, 22.97], [1.06, 1.08, 22.58], [-0.91, 1.11, 21.67], [-0.41, 5.66, 21.38], [1.6, 1.62, 20.49], [0.12, 0.13, 20.1], [2.05, 4.08, 19.3]], "relaxed_positions_A": [[0.0, 8.06, 7.47], [-2.01, 6.04, 7.39], [-2.02, 6.04, 9.4], [0.0, 2.01, 9.39], [-2.01, 4.03, 9.39], [-0.0, 8.06, 11.44], [-2.01, 6.05, 11.44], [2.01, 2.01, 13.43], [-0.0, 2.01, 13.41], [-2.02, 4.03, 13.41], [4.02, 4.02, 15.48], [1.99, 1.99, 15.33], [1.92, 1.92, 17.72], [0.02, 2.02, 17.41], [-2.01, 4.05, 17.41], [0.0, 4.03, 7.47], [2.02, 6.04, 7.39], [2.01, 6.04, 9.4], [0.0, 6.04, 9.39], [2.02, 4.03, 9.39], [-0.0, 4.03, 11.44], [-2.01, 2.02, 11.44], [-2.01, 2.02, 13.4], [-0.0, 6.04, 13.41], [2.01, 4.03, 13.41], [0.02, 4.05, 15.5], [-2.01, 2.02, 15.46], [-1.92, 2.11, 17.53], [-0.04, 6.08, 17.4], [2.05, 3.99, 17.4], [1.46, 3.49, 31.05], [-0.34, 3.7, 30.32], [-1.82, 2.22, 29.89], [0.21, 6.26, 29.27], [0.68, 2.69, 28.69], [-1.34, 2.69, 27.92], [1.2, 5.23, 27.58], [-0.81, 5.23, 26.72], [-0.33, 1.68, 26.3], [1.67, 5.71, 25.48], [0.16, 4.19, 25.06], [-1.84, 4.18, 24.25], [2.66, 4.67, 23.8], [0.65, 4.68, 22.98], [-0.87, 3.16, 22.59], [-2.86, 3.21, 21.74], [1.66, 3.64, 21.34], [-0.31, 3.72, 20.53], [-1.75, 2.28, 20.06], [0.19, 6.14, 19.34], [-0.55, 5.5, 31.05], [1.67, 1.68, 30.32], [0.2, 0.2, 29.89], [2.23, 4.25, 29.27], [-1.34, 4.71, 28.69], [0.67, 0.67, 27.92], [3.21, 3.21, 27.58], [1.2, 3.22, 26.72], [-2.35, 3.7, 26.3], [3.69, 3.69, 25.48], [2.17, 2.18, 25.06], [0.15, 2.19, 24.25], [0.64, 6.69, 23.8], [2.65, 2.65, 22.98], [1.16, 1.16, 22.65], [-0.82, 1.17, 21.74], [-0.39, 5.7, 21.34], [1.67, 1.67, 20.32], [0.18, 0.18, 20.14], [2.11, 4.22, 19.34]], "largest_force_eV_per_A": 0.077}, "run_times": ["structure search with the learned potential PET-MAD and D3 (70 atoms): 178 s on 16 vCPUs (AMD EPYC).", "r²SCAN+rVV10 relaxation of a slab in our DFT code, 2 runs (30 to 70 atoms): 179 to 1,681 s each on 16 vCPUs (AMD EPYC).", "r²SCAN+rVV10 single point of a slab in our DFT code, 2 runs (30 to 70 atoms): 93 to 351 s each on 16 vCPUs (AMD EPYC).", "r²SCAN+rVV10 relaxation of a slab in our DFT code (40 atoms): 108 s on 16 vCPUs (AMD EPYC).", "r²SCAN+rVV10 single point of a slab in our DFT code (40 atoms): 36 s on 16 vCPUs (AMD EPYC)."]}